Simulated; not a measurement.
{"formula": "Mg2GeSe4", "space_group": "Pnma", "property": "point defect", "of": {"defect": "Se on Ge's site"}, "method": {"name": "HSE06 supercell at one k-point, with the atoms held where r²SCAN left them after a search in PBEsol, and corrected for its size", "program": "VASP 6.6.1, with our DFT code for the band gap and the permittivities, and pydefect 0.10.1 for the correction", "known_error": "This sort of defect wasn't checked systematically, but donors' levels deeper than 0.1 eV were 0.3 eV from measured ones on average, and anion vacancies' 0.5 eV."}, "notes": ["Charges from +2 to −2 were calculated, in a supercell of 56 atoms whose images lie 10.1 Å apart. There, at one mean-value k-point, away from Γ, VASP relaxed 18 defect structures with PBEsol, and then, with r²SCAN, the best at each charge that the defect held. A relaxation stops, often at its first step in the second functional, once it is predicted to gain under 4 meV more in the first or 8 meV in the second, and that gain is counted. One that runs out of steps may have up to 50 meV left. The size correction (after Kumagai and Oba) uses a static permittivity of 9.8 to 11.5 by axis.", "Only the nearest neighbours are listed, so longer bonds may be left out.", "The remaining notes are on the crystal's structure and ground state.", "The gap in r²SCAN is typically 20 to 30% too narrow, by our tests."], "caution": "Some of these results are doubtful; see the notes after them.", "values": {"host_band_gap_eV": 2.43, "stable_charges": [2, 1, 0, -1, -2], "transition_levels": [{"charges": "+2/+1", "above_valence_band_eV": 0.19, "below_conduction_band_eV": 2.24}, {"charges": "+1/0", "above_valence_band_eV": 0.72, "below_conduction_band_eV": 1.71}, {"charges": "0/-1", "above_valence_band_eV": 1.66, "below_conduction_band_eV": 0.76}, {"charges": "-1/-2", "above_valence_band_eV": 1.91, "below_conduction_band_eV": 0.51}]}, "structure": {"cell": {"a": 13.503, "b": 7.856, "c": 6.341}, "sites": [["Mg", "4a", 0, 0, 0], ["Mg", "4c", 0.2312, 0.25, 0.4968], ["Ge", "4c", 0.4116, 0.25, 0.9108], ["Se", "4c", 0.0709, 0.25, 0.748], ["Se", "4c", 0.4073, 0.25, 0.2787], ["Se", "8d", 0.168, 0.5157, 0.2458]], "relaxed_in": "r²SCAN", "starting_structure": "a calculated one from the Materials Project"}, "ground_state": {"method": "r²SCAN", "program": "our DFT code", "energy_above_hull_meV_per_atom": 0, "magnetic_order": "none"}, "notes_on_the_results": {"notes": ["VASP then ran HSE06 on five of the defect's structures and on the perfect cell, with the atoms held. Those are the states that were stable in r²SCAN or might become so, and the hybrid hasn't tested any other charge. The valence-band top is the perfect cell's highest level, moved by r²SCAN's step from its k-point to the true top, and the gap of 2.4 eV is HSE06's by our DFT code.", "As the Fermi level rises through the gap, the defect's charge goes from +2 to +1, then 0, then −1, then −2. (+2/+1) lies 0.19 eV above the valence-band top and 2.24 eV below the conduction-band bottom. (+1/0) lies 0.72 eV above the valence-band top and 1.71 eV below the conduction-band bottom. (0/−1) lies 1.66 eV above the valence-band top and 0.76 eV below the conduction-band bottom. (−1/−2) lies 1.91 eV above the valence-band top and 0.51 eV below the conduction-band bottom.", "Counting from the valence-band top, the study from r²SCAN's energies, in the same gap, has (+2/+1) at 0.16 eV; (+1/0) at 0.67 eV; (0/−1) at 1.69 eV; (−1/−2) at 1.99 eV. Not all of that study's levels are settled.", "At a charge of +2, it has 4 Se at 2.39 to 2.42 Å, where Ge had 4 Se at 2.33 to 2.38 Å. At a charge of +1, with one unpaired electron and 79% of the atoms' spin on four Se, it has 4 Se at 2.47 Å, where Ge had 4 Se at 2.33 to 2.38 Å. At a charge of 0, it has 4 Se at 2.50 to 2.56 Å, where Ge had 4 Se at 2.33 to 2.38 Å. At a charge of −1, with one unpaired electron and 91% of the atoms' spin on two Se, it has 4 Se at 2.52 to 3.05 Å, where Ge had 4 Se at 2.33 to 2.38 Å, and lies 0.6 Å off the site. At a charge of −2, it has 3 Se at 2.48 to 2.57 Å, where Ge had 4 Se at 2.33 to 2.38 Å (of which 1 Se is now 3.54 Å away), and lies 0.8 Å off the site.", "That near the valence-band top, and at so high a charge, (+2/+1) may not lie in the gap at all, given the error of the correction for the cell's size.", "HSE06 often makes so wide a gap too narrow, by a few tenths of an eV or, in the widest, by over 2 eV, so levels may lie further from one edge or both than is given, and one just inside the true gap may be missed.", "The remaining notes are on the crystal's structure and ground state.", "Learned potentials relaxed some other structures of this formula and put them higher, and DFT didn't calculate them, so one may still be lower."]}, "run_times": {"this_property": ["Our DFT code, r²SCAN single point (28 atoms, 18 k-points): 24 s on 4 vCPUs (AMD EPYC).", "Our DFT code, HSE06 single point with band energies (28 atoms, 18 k-points, bands at 1 k-point): 2.7 min on 32 vCPUs (AMD EPYC).", "Our DFT code, r²SCAN single point with band energies (28 atoms, 32 k-points, bands at 4 k-points): 13 s on 16 vCPUs (AMD EPYC).", "Our DFT code, r²SCAN DFPT Γ-point phonons, permittivity and Born charges with their ground state (28 atoms, 24 k-points, further k-points of its own for the field's response): 5.5 min on 16 vCPUs (AMD EPYC).", "pydefect, finite-size charge corrections, 21 runs: 2 to 3 s each on 4 vCPUs, summing to 57 s.", "Its runs, timed or not, include those on the perfect crystal, and the semilocal search for the defect's structures."]}}